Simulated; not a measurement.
{"formula": "RbWO(P2O7)", "space_group": "P2_1/c", "property": "band gap", "method": {"name": "HSE06, without phonons or spin–orbit coupling", "program": "dft", "known_error": "In our one test on a magnet of a 4d or 5d metal HSE06's gap was about 2 eV wider than the measured one, and in 44 magnetic insulators of 3d metals it missed by 0.7 eV on average."}, "notes": ["The least direct gap is taken within one spin.", "HSE06's band edges were sought on its k-mesh, at points where the ground state's bands lie at or near their edges, and where its own levels pointed to a narrower gap. So a place that symmetry doesn't fix is usually taken from those bands, and is only rough.", "Excitations within a partly filled d shell can absorb light far below this gap.", "Spin–orbit coupling, which is left out, may change this gap.", "An atomic sphere holds only a third to three quarters of a 4d or 5d ion's spin.", "Coordinates of k are in the reciprocal axes of the conventional cell.", "The remaining notes are on the crystal's structure and ground state.", "The gap in r²SCAN+U may be too narrow, but a U on Mo or W can also open a gap in a crystal that is really a metal.", "The magnetic orders were compared without spin–orbit coupling, which is strong on W, and can change which is lowest.", "r²SCAN+U can choose the wrong magnetic order, or give one to a crystal that really has none.", "A U can give moments to a compound with one d electron that really has none, as it does the metal SrVO₃, and VO₂, whose ions really pair."], "caution": "Some of these results are doubtful; see the notes after them.", "structure": {"cell": {"a": 5.105, "b": 11.981, "c": 12.77, "beta": 112.93}, "sites": [["Rb", "4e", 0.2041, 0.1229, 0.4646], ["W", "4e", 0.4142, 0.1059, 0.174], ["P", "4e", 0.1023, 0.7064, 0.8336], ["P", "4e", 0.1189, 0.0721, 0.8744], ["O", "4e", 0.0625, 0.2012, 0.1363], ["O", "4e", 0.0838, 0.1833, 0.8002], ["O", "4e", 0.1421, 0.6031, 0.9018], ["O", "4e", 0.1796, 0.5366, 0.639], ["O", "4e", 0.252, 0.5158, 0.3255], ["O", "4e", 0.2993, 0.1098, 0.9929], ["O", "4e", 0.3863, 0.7483, 0.3359], ["O", "4e", 0.4832, 0.6023, 0.1819]], "relaxed_in": "r²SCAN+U (U = 3 eV on W)", "starting_structure": "a calculated one from the Materials Project"}, "values": {"band_gap_eV": 2.83, "gap_type": "between opposite spins", "valence_top_at": "zone-boundary point k = (0.5, 0, 0)", "conduction_bottom_at": "Γ", "least_direct_gap_eV": 3.02, "least_direct_gap_at": "near k = (0.47, 0, −0.61)", "band_gap_with_spin_orbit_eV": null, "sizes_of_the_largest_moments_within_atomic_spheres_μB": {"W": 0.34}}, "ground_state": {"method": "r²SCAN+U", "program": "dft", "energy_above_hull_meV_per_atom": 0, "band_gap_eV": 2.81, "band_gap_with_spin_orbit_eV": 2.73, "magnetic_order": "ferromagnetic", "kind_of_order_is_decided_in_this_method": false}, "notes_on_the_results": {"notes": ["The valence top is in the majority spin, and the conduction bottom in the other.", "HSE06 can hold up moments and open a false gap in a compound of a 4d or 5d metal that is really a metal, as many ruthenates and molybdates are.", "HSE06 with spin–orbit coupling isn't set up here for magnets. The change that the coupling makes in r²SCAN+U would leave a gap of 2.75 eV, but what it does to this partly filled shell there needn't hold in HSE06.", "The remaining notes are on the crystal's structure and ground state.", "The magnetic order is undecided, since the lowest states are too close to rank with confidence.", "The gap depends on the order: in r²SCAN+U and on the same k-points, another state, with opposed spins and no net moment, has a gap that is 0.27 eV wider."]}, "run_times": {"this_property": ["HSE06 single point with band energies, 2 runs (48 atoms, 12 k-points, bands at 5 k-points, spin-polarised): 68 to 94 s each on 32 vCPUs (AMD EPYC).", "PBEsol+U single point, 2 runs (48 atoms, 4 k-points, spin-polarised): 24 to 25 s each on 4 vCPUs (AMD EPYC).", "PBEsol+U search for the lowest filling of the orbitals (48 atoms, 4 k-points, spin-polarised, light settings): 2.0 min on 4 vCPUs (AMD EPYC).", "Together these used 98 vCPU-minutes."]}}